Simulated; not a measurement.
{"series": "Permittivity and gap: a (hkl) superlattice of perovskite SrZrO₃ and BaZrO₃, with 1 and 1 planes of cations in turn, stress-free", "what_changes": "the layers' plane", "about": "These values are gathered from the members' own records, and the series may have further members that aren't given here. A pair of members is compared in the methods that have both. The methods disagree on it if two put it in opposite orders, each by more than any stated margin, and it's otherwise too close to tell if one is within that margin. Signs are counted likewise. A percentage is null where the mean size is within the margin. Agreement between methods doesn't show that they're right.", "quantities": [{"quantity": "1000 over the static permittivity normal to the layers", "methods_and_checks": ["DFT in VASP at 0 K, in small ordered cells, from structures that the learned potential PET-MAD proposed. Each functional has its own relaxations. A ferroelectric cell's permittivity is that of one frozen domain. So a dopant or strain that makes it more polar can lower it here, and yet raise it at room temperature, by bringing the Curie point nearer. No such permittivity has a check against measurements. Of the checks against measurements that bear on such cells, r²SCAN+rVV10 passed 2 and missed none, as the members' records say. None was of a superlattice."], "members": [{"member": "(001)", "note": "Its own record lists a doubt.", "r²SCAN+rVV10": 23.9, "PBEsol": 22.2, "LDA": 25.0}, {"member": "(110)", "note": "By formal charges, its ions' shifts give a polarisation in µC/cm² of 0 in r²SCAN+rVV10, 0 in PBEsol and 4.6 in the LDA. Its own record lists a doubt.", "r²SCAN+rVV10": 24.0, "PBEsol": 21.0, "LDA": 23.8}, {"member": "(111)", "note": "By formal charges, its ions' shifts give a polarisation in µC/cm² of 2.7 in r²SCAN+rVV10, 2.9 in PBEsol and 3 in the LDA. Its own record lists a doubt.", "r²SCAN+rVV10": 23.1, "PBEsol": 21.7, "LDA": 25.3}], "agreement": {"margin": 0.4, "all methods": {"on_each_member's_sign": {"agree": 3, "disagree": 0}, "on_each_pair's_order": {"agree": 0, "disagree": 1, "too_close_to_tell": 2}}, "PBEsol against r²SCAN+rVV10": {"on_each_member's_sign": {"agree": 3, "disagree": 0}, "on_each_pair's_order": {"agree": 1, "disagree": 1, "too_close_to_tell": 1}, "mean_difference": -2.03, "mean_absolute_difference_as_percent_of_the_mean_size": 8.6, "mean_absolute_difference_in_changes_between_members_as_percent_of_their_mean_size": 177.8}, "LDA against r²SCAN+rVV10": {"on_each_member's_sign": {"agree": 3, "disagree": 0}, "on_each_pair's_order": {"agree": 0, "disagree": 1, "too_close_to_tell": 2}, "mean_difference": 1.03, "mean_absolute_difference_as_percent_of_the_mean_size": 4.9, "mean_absolute_difference_in_changes_between_members_as_percent_of_their_mean_size": 266.7}}}, {"quantity": "1000 over the mean static permittivity", "methods_and_checks": ["DFT in VASP at 0 K, in small ordered cells, from structures that the learned potential PET-MAD proposed. Each functional has its own relaxations. A ferroelectric cell's permittivity is that of one frozen domain. So a dopant or strain that makes it more polar can lower it here, and yet raise it at room temperature, by bringing the Curie point nearer. No such permittivity has a check against measurements. Of the checks against measurements that bear on such cells, r²SCAN+rVV10 passed 2 and missed none, as the members' records say. None was of a superlattice."], "members": [{"member": "(001)", "note": "Its own record lists a doubt.", "r²SCAN+rVV10": 24.9, "PBEsol": 22.7, "LDA": 25.9}, {"member": "(110)", "note": "By formal charges, its ions' shifts give a polarisation in µC/cm² of 0 in r²SCAN+rVV10, 0 in PBEsol and 4.6 in the LDA. In PBEsol a direction is too flat to resolve, so the value may be as low as 0. Its own record lists a doubt.", "r²SCAN+rVV10": 14.2, "PBEsol": 2.5, "LDA": 14.8}, {"member": "(111)", "note": "By formal charges, its ions' shifts give a polarisation in µC/cm² of 2.7 in r²SCAN+rVV10, 2.9 in PBEsol and 3 in the LDA. Its own record lists a doubt.", "r²SCAN+rVV10": 25.2, "PBEsol": 23.4, "LDA": 27.0}], "agreement": {"margin": 0.4, "all methods": {"on_each_member's_sign": {"agree": 3, "disagree": 0}, "on_each_pair's_order": {"agree": 2, "disagree": 0, "too_close_to_tell": 1}}, "PBEsol against r²SCAN+rVV10": {"on_each_member's_sign": {"agree": 3, "disagree": 0}, "on_each_pair's_order": {"agree": 2, "disagree": 0, "too_close_to_tell": 1}, "mean_difference": -5.23, "mean_absolute_difference_as_percent_of_the_mean_size": 24.4, "mean_absolute_difference_in_changes_between_members_as_percent_of_their_mean_size": 90.0}, "LDA against r²SCAN+rVV10": {"on_each_member's_sign": {"agree": 3, "disagree": 0}, "on_each_pair's_order": {"agree": 2, "disagree": 0, "too_close_to_tell": 1}, "mean_difference": 1.13, "mean_absolute_difference_as_percent_of_the_mean_size": 5.3, "mean_absolute_difference_in_changes_between_members_as_percent_of_their_mean_size": 10.9}}}, {"quantity": "the permittivity between fields of ±1 MV/cm normal to the layers", "methods_and_checks": ["DFT in VASP at 0 K, in small ordered cells, from structures that the learned potential PET-MAD proposed. Each functional has its own relaxations. For such cells it has no check against measurements."], "members": [{"member": "(001)", "note": "Its own record lists a doubt.", "r²SCAN+rVV10": 41.8, "PBEsol": 45.0, "LDA": 39.6}, {"member": "(110)", "note": "Its own record lists a doubt.", "r²SCAN+rVV10": 41.7, "PBEsol": 47.5, "LDA": 42.1}, {"member": "(111)", "note": "Its own record lists a doubt.", "r²SCAN+rVV10": 43.6, "PBEsol": 46.3, "LDA": 39.6}], "agreement": {"margin": 1.3, "all methods": {"on_each_member's_sign": {"agree": 3, "disagree": 0}, "on_each_pair's_order": {"agree": 0, "disagree": 1, "too_close_to_tell": 2}}, "PBEsol against r²SCAN+rVV10": {"on_each_member's_sign": {"agree": 3, "disagree": 0}, "on_each_pair's_order": {"agree": 0, "disagree": 0, "too_close_to_tell": 3}, "mean_difference": 3.9, "mean_absolute_difference_as_percent_of_the_mean_size": 9.2, "mean_absolute_difference_in_changes_between_members_as_percent_of_their_mean_size": null}, "LDA against r²SCAN+rVV10": {"on_each_member's_sign": {"agree": 3, "disagree": 0}, "on_each_pair's_order": {"agree": 0, "disagree": 1, "too_close_to_tell": 2}, "mean_difference": -1.93, "mean_absolute_difference_as_percent_of_the_mean_size": 5.2, "mean_absolute_difference_in_changes_between_members_as_percent_of_their_mean_size": null}}}, {"quantity": "the gap, in eV", "methods_and_checks": ["DFT in VASP at 0 K, in small ordered cells, from structures that the learned potential PET-MAD proposed. Each functional has its own relaxations, but for the hybrids and any G₀W₀, which are on the r²SCAN+rVV10 structures. Of the checks against measurements that bear on such cells, HSE06 passed 1 and missed none, as the members' records say. None was of a superlattice."], "members": [{"member": "(001)", "note": "Its own record lists a doubt.", "r²SCAN+rVV10": 3.96, "PBEsol": 3.45, "LDA": 3.48, "HSE06": 4.99, "dielectric-dependent hybrid": 5.36}, {"member": "(110)", "note": "Its own record lists a doubt.", "r²SCAN+rVV10": 3.94, "PBEsol": 3.42, "LDA": 3.45, "HSE06": 4.97, "dielectric-dependent hybrid": 5.33}, {"member": "(111)", "note": "Its own record lists a doubt.", "r²SCAN+rVV10": 4.09, "PBEsol": 3.57, "LDA": 3.6, "HSE06": 5.12, "dielectric-dependent hybrid": 5.49}], "agreement": {"margin": 0.02, "all methods": {"on_each_member's_sign": {"agree": 3, "disagree": 0}, "on_each_pair's_order": {"agree": 2, "disagree": 0, "too_close_to_tell": 1}}, "PBEsol against r²SCAN+rVV10": {"on_each_member's_sign": {"agree": 3, "disagree": 0}, "on_each_pair's_order": {"agree": 2, "disagree": 0, "too_close_to_tell": 1}, "mean_difference": -0.517, "mean_absolute_difference_as_percent_of_the_mean_size": 12.9, "mean_absolute_difference_in_changes_between_members_as_percent_of_their_mean_size": 6.7}, "LDA against r²SCAN+rVV10": {"on_each_member's_sign": {"agree": 3, "disagree": 0}, "on_each_pair's_order": {"agree": 2, "disagree": 0, "too_close_to_tell": 1}, "mean_difference": -0.487, "mean_absolute_difference_as_percent_of_the_mean_size": 12.2, "mean_absolute_difference_in_changes_between_members_as_percent_of_their_mean_size": 6.7}, "HSE06 against r²SCAN+rVV10": {"on_each_member's_sign": {"agree": 3, "disagree": 0}, "on_each_pair's_order": {"agree": 2, "disagree": 0, "too_close_to_tell": 1}, "mean_difference": 1.03, "mean_absolute_difference_as_percent_of_the_mean_size": 25.8, "mean_absolute_difference_in_changes_between_members_as_percent_of_their_mean_size": 0.0}, "dielectric-dependent hybrid against r²SCAN+rVV10": {"on_each_member's_sign": {"agree": 3, "disagree": 0}, "on_each_pair's_order": {"agree": 2, "disagree": 0, "too_close_to_tell": 1}, "mean_difference": 1.4, "mean_absolute_difference_as_percent_of_the_mean_size": 34.9, "mean_absolute_difference_in_changes_between_members_as_percent_of_their_mean_size": 6.7}}}]}